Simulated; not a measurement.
{"formula": "Rb3CoF6", "space_group": "C2/m", "property": "effective masses", "method": {"name": "r²SCAN+U without spin–orbit coupling or phonons, as the bare bands' conductivity masses, averaged over each edge's carriers at 300 K", "program": "The DFT code and BoltzTraP2 26.3.1"}, "notes": ["A carrier's mass is the harmonic mean over directions.", "The distance to the next band is the least at one k-point, among the states within 0.1 eV of the edge.", "The moments are held in their order, which a real crystal may have lost at 300 K. Another order, even of nearly the same energy, can halve or double a heavy mass.", "Values are capped at 50 mₑ. A heavier mass is only rough, and the interpolation's noise can make it far too light.", "These masses can depend strongly on the U, and with the same U two codes differed by a quarter in one of our tests. Real carriers in such a crystal may hop as small polarons, which are left out.", "The remaining notes are on the crystal's structure and ground state.", "In our tests on five chlorides and bromides, the gap in r²SCAN with a U was up to 1.5 eV too narrow. We have tested no fluoride, whose gap may be several eV too narrow.", "r²SCAN+U can choose the wrong magnetic order, or give one to a crystal that really has none.", "With a U, an order of the d orbitals can distort a crystal far more than it really does."], "caution": "Some of these results are doubtful; see the notes after them.", "values": {"electron_mass_mₑ": "over 50", "electron_masses_by_direction_mₑ": {"along b": "over 50", "at 21° from the normal to the ab plane": "over 50", "along [10−1]": "over 50"}, "electron_density_of_states_mass_mₑ": 26, "effective_density_of_conduction_states_at_300_K_per_cm3": 3.3e+21, "distance_to_the_next_conduction_band_of_its_spin_eV": 0.19, "hole_mass_mₑ": "over 50", "hole_masses_by_direction_mₑ": {"at 4° from the normal to the bc plane": "over 50", "at 4° from c": "over 50", "along b": "over 50"}, "hole_density_of_states_mass_mₑ": 23, "effective_density_of_valence_states_at_300_K_per_cm3": 2.8e+21, "distance_to_the_next_valence_band_of_its_spin_eV": 0.06}, "structure": {"cell": {"a": 10.782, "b": 6.225, "c": 6.488, "beta": 123.04}, "sites": [["Rb", "2a", 0, 0, 0], ["Rb", "4i", 0.2416, 0, 0.7348], ["Co", "2d", 0, 0.5, 0.5], ["F", "4i", 0.2958, 0, 0.2163], ["F", "8j", 0.0475, 0.2803, 0.3483]], "relaxed_in": "r²SCAN+U (U = 2.3 eV on Co)", "starting_structure": "a calculated one from the Materials Cloud three-dimensional crystals database, as copied in the data set Massive Atomic Diversity"}, "ground_state": {"method": "r²SCAN+U", "program": "dft", "energy_above_hull_meV_per_atom": 0, "magnetic_order": "antiferromagnetic"}, "notes_on_the_results": {"notes": ["Electrons: 76 mₑ along b, 4000 at 21° from the normal to the ab plane and 47000 along [10−1], with a harmonic mean of 220. Their density-of-states mass, with all bands and valleys, is 25.8 mₑ. At the edge's own wavevector, the next band of its spin lies 0.24 eV higher. Among the states within 0.1 eV of the edge, that vertical distance falls to about 0.19 eV.", "Holes: 57 mₑ at 4° from the normal to the bc plane, 260 at 4° from c and 350 along b, with a harmonic mean of 120. Their density-of-states mass, with all bands and valleys, is 22.9 mₑ. At the edge's own wavevector, the next band of its spin lies 0.15 eV lower. Among the states within 0.1 eV of the edge, that vertical distance falls to about 0.06 eV.", "The magnetic cell is twice as large as the crystal's primitive cell. That folds the bands, so the next band can be the same one, brought from another wavevector.", "The remaining notes are on the crystal's structure and ground state.", "The crystal's relaxation began in space group Fm-3m with 10 atoms in the primitive cell, and didn't keep that symmetry."], "on_the_method": {"known_error": "We have no test on magnets or on bands as narrow as its electrons' and holes', whose masses depend strongly on the functional and the U, and whose real carriers often hop as small polarons."}}, "run_times": {"this_property": ["r²SCAN+U single point with band energies, 4 runs (20 atoms, 108 k-points, spin-polarised): from 22 s (bands at 50 k-points) to 65 s (bands at 320 k-points) on 16 vCPUs (AMD EPYC), summing to 2.9 min.", "BoltzTraP2, band interpolation and Boltzmann transport (20 atoms, 10 bands, 62 irreducible k-points): 5 s on 4 vCPUs (AMD EPYC).", "Together these used 47 vCPU-minutes."]}}